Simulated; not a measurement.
{"material": "amorphous In₁₉Sb₈Te₇₃", "family": "selector and phase-change alloys", "design": {"base": "Te", "second": "Sb", "second_percent": 8, "third": "In", "third_percent": 19, "fourth": null, "fourth_percent": 0}, "nominal_atomic_percent": {"In": 19.0, "Sb": 8.0, "Te": 73.0}, "method": "One cell of this glass, which learned potentials quenched from the melt and DFT then relaxed. One cell's values scatter about the glass's. The melts were cooled under a load, which was chosen to bring six trial glasses near their measured densities. So fast a quench leaves more disorder than a real glass has, and the composition may really crystallise or unmix. VASP then calculated the cells in r²SCAN+rVV10 at one k-point, without spin. A cell counts as relaxed if no force is over 0.15 eV/Å. A learned potential proposes how the ions follow a strain or a field, and directions in which it slides are pinned. That can leave one cell's modulus a fifth too high. The moduli are Voigt's averages, an upper bound. Neighbours are counted within 0.4 Å of the sum of their covalent radii but not across four-membered rings, and their means are over the atoms. The mean bond length averages each kind of bond's median. The formation energy is from the elements' crystals and molecules, whose runs had their own cutoff and k-meshes, with no correction. The electrons' responses are plain r²SCAN's. The spectrum is of independent electrons on a finer mesh, with the empty bands raised by HSE06's shift. Tauc's line is fitted where α is 100,000 to 400,000 per cm. The index is at 1550 nm, from that spectrum alone. The index leaves out the defects' absorption, below the Tauc gap or under 0.25 eV in r²SCAN. A nearly gapless cell's index can be a fifth from the others'.", "check_against_measurements": {"summary": "Against measurements on chalcogenide films and glasses, this method's mean error, and its root-mean-square error in a change, were: density 3% low and 4% (32 cases, and 1 with no value); Young's modulus 14% low and 20% (32 cases); index 7% high and 11% (18 cases); dielectric constant κ 4% high and 24% (8 cases, and 2 with no value); Tauc gap 22% low and 29% (27 cases). Over amorphous materials of all sorts, they were 1% high and 2% for 50 bond lengths, and 1% high and 13% for 53 coordination numbers. Between like materials the Tauc gap did no better than predicting no change. There were too few cases to judge dielectric constant κ. No formation energy or thermal conductivity was compared.", "properties": {"density": {"bar": "met", "least_change_taken_as_resolved": "10%"}, "Young's modulus": {"bar": "missed, with an error in a change of 20%, against a bar of 13% and 44% for predicting no change", "least_change_taken_as_resolved": "22%"}, "refractive index": {"bar": "missed, with an error in a change of 11%, against a bar of 3.5% and 22% for predicting no change", "least_change_taken_as_resolved": "13%"}, "mean bond length": {"bar": "missed, with an error in a change of 2.7% among films, against a bar of 2% and 22% for predicting no change", "least_change_taken_as_resolved": "4%"}, "mean coordination number": {"bar": "missed, with an error in a change of 13% (15% among films), against a bar of 10% and 69% for predicting no change", "least_change_taken_as_resolved": "17%"}}, "failed": {"Tauc gap, between like materials": "an error in a change of 29%, against a bar of 9% and 24% for predicting no change"}}, "atoms_in_the_cell": {"In": 18, "Sb": 8, "Te": 71}, "density_g_per_cm3": 5.912, "youngs_modulus_gpa": 25.72, "mean_coordination": 2.948, "mean_bond_length_angstrom": 2.898, "formation_energy_ev_per_atom": -0.116, "refractive_index": 4.847, "tauc_gap_ev": 0.6, "bulk_modulus_gpa": 21.3, "shear_modulus_gpa": 9.902, "electronic_dielectric_constant": 19.942, "hse06_gap_between_levels_at_gamma_ev": 0.915, "failures": [], "structure_from_the_learned_potential": {"cubic_cell_side_angstrom": 14.907, "positions_angstrom": {"In": [[0.616, 6.299, 13.782], [12.323, 10.964, 1.572], [0.736, 12.601, 9.988], [11.181, 6.982, 9.442], [1.493, 9.489, 2.419], [3.551, 11.709, 14.79], [4.651, 8.026, 13.343], [11.698, 10.52, 12.46], [4.245, 14.231, 8.631], [6.767, 3.853, 5.809], [12.62, 9.935, 7.978], [6.671, 2.014, 10.664], [10.328, 6.091, 5.128], [0.603, 7.001, 6.13], [4.714, 14.67, 2.083], [8.375, 0.01, 6.983], [8.243, 10.941, 14.771], [2.633, 3.682, 7.66]], "Sb": [[7.261, 6.798, 9.348], [10.574, 3.32, 9.166], [1.302, 10.984, 5.927], [4.065, 10.007, 9.434], [10.372, 7.552, 0.056], [10.141, 4.12, 0.032], [3.166, 0.845, 12.825], [8.069, 10.684, 7.738]], "Te": [[1.775, 6.323, 8.691], [1.038, 10.142, 8.632], [0.122, 2.839, 6.661], [3.623, 3.48, 14.339], [1.207, 6.793, 1.573], [14.351, 0.628, 2.568], [10.284, 11.616, 10.102], [6.374, 9.192, 5.919], [10.844, 1.233, 7.328], [10.268, 1.174, 0.133], [7.325, 1.856, 14.756], [7.304, 11.939, 3.917], [2.673, 8.456, 4.869], [14.849, 11.836, 2.412], [8.541, 8.892, 1.863], [7.528, 3.818, 8.492], [10.746, 12.433, 14.626], [12.177, 5.631, 7.176], [6.955, 9.689, 10.128], [7.275, 13.389, 1.519], [12.536, 14.809, 11.662], [9.292, 3.483, 4.381], [12.905, 8.876, 14.668], [10.05, 8.721, 7.34], [12.229, 12.646, 8.194], [9.817, 14.256, 11.151], [5.063, 2.548, 2.09], [9.509, 2.259, 11.608], [3.724, 2.101, 9.769], [13.111, 8.735, 10.501], [3.838, 0.628, 6.094], [5.052, 6.096, 11.067], [7.075, 6.905, 14.903], [7.549, 6.744, 5.057], [1.12, 10.383, 14.16], [0.117, 2.075, 13.212], [2.498, 14.294, 0.271], [14.035, 12.5, 12.321], [6.055, 0.046, 12.997], [8.21, 4.775, 1.986], [14.349, 13.457, 6.09], [4.257, 7.575, 7.814], [13.35, 2.611, 10.021], [1.942, 4.374, 12.135], [4.188, 6.915, 0.993], [10.16, 14.853, 2.822], [12.909, 5.338, 13.287], [9.307, 5.958, 11.185], [12.135, 1.498, 3.951], [3.343, 13.016, 11.107], [2.678, 3.219, 3.395], [1.173, 3.107, 0.898], [13.29, 0.299, 14.897], [6.341, 4.171, 12.72], [4.469, 11.617, 7.169], [7.04, 14.246, 9.339], [3.525, 13.167, 4.12], [13.847, 9.293, 5.528], [11.827, 7.058, 2.885], [0.854, 14.688, 8.092], [12.519, 4.538, 1.455], [14.897, 4.692, 4.621], [4.125, 10.793, 2.464], [6.442, 1.019, 5.139], [10.782, 9.84, 3.614], [5.665, 10.746, 13.267], [1.894, 8.47, 12.283], [4.114, 4.834, 5.506], [9.23, 9.053, 12.778], [9.534, 12.868, 5.329], [13.726, 5.282, 10.512]]}}, "structure_relaxed_by_dft": {"cubic_cell_side_angstrom": 15.035, "positions_angstrom": {"In": [[0.679, 6.427, 13.759], [12.479, 11.136, 1.553], [0.743, 12.696, 10.174], [11.166, 7.035, 9.383], [1.454, 9.59, 2.434], [3.602, 11.822, 14.873], [4.803, 8.106, 13.537], [11.783, 10.545, 12.534], [4.138, 14.444, 8.755], [6.894, 3.823, 5.744], [12.674, 10.028, 7.968], [6.741, 2.064, 10.748], [10.222, 6.17, 5.073], [0.71, 7.057, 6.129], [4.801, 14.789, 2.093], [8.341, 14.956, 7.07], [8.385, 11.053, 14.867], [2.747, 3.627, 7.621]], "Sb": [[7.269, 6.831, 9.366], [10.605, 3.296, 9.346], [1.408, 11.008, 6.058], [4.092, 10.104, 9.52], [10.466, 7.672, 0.13], [10.545, 4.179, 0.086], [3.422, 0.698, 12.923], [8.177, 10.792, 7.863]], "Te": [[1.927, 6.346, 8.673], [1.079, 10.226, 8.774], [0.141, 2.881, 6.735], [3.614, 3.501, 14.318], [1.178, 6.903, 1.463], [14.479, 0.933, 2.726], [10.447, 11.727, 10.172], [6.413, 9.418, 5.961], [10.8, 1.146, 7.511], [10.366, 1.238, 0.293], [7.436, 2.154, 14.948], [7.307, 11.957, 3.898], [2.754, 8.425, 4.761], [15.015, 12.01, 2.402], [8.763, 9.133, 2.001], [7.586, 3.832, 8.488], [10.867, 12.554, 14.712], [12.007, 5.53, 7.156], [7.027, 9.723, 10.207], [7.325, 13.497, 1.525], [12.482, 14.884, 11.914], [9.357, 3.51, 4.225], [13.012, 8.976, 14.79], [10.097, 8.811, 7.291], [12.392, 12.757, 8.247], [9.796, 14.36, 11.184], [5.112, 2.559, 2.045], [9.55, 2.209, 11.803], [3.791, 2.167, 9.883], [13.148, 8.745, 10.446], [3.898, 0.615, 6.126], [5.075, 6.172, 11.12], [7.089, 7.1, 0.065], [7.455, 6.865, 5.053], [1.172, 10.523, 14.136], [14.843, 2.284, 13.5], [2.57, 14.411, 0.291], [14.099, 12.636, 12.483], [6.22, 0.116, 13.179], [8.258, 4.718, 1.793], [14.702, 13.518, 6.205], [4.299, 7.706, 7.787], [13.377, 2.509, 10.301], [1.83, 4.339, 12.194], [4.134, 6.954, 1.055], [10.237, 14.854, 3.063], [13.049, 5.988, 12.916], [9.328, 5.998, 11.198], [12.255, 1.019, 4.468], [3.415, 13.006, 11.198], [2.76, 3.204, 3.447], [1.21, 3.165, 0.83], [13.305, 0.417, 0.243], [6.377, 4.282, 12.768], [4.52, 11.736, 7.261], [6.98, 14.368, 9.436], [3.582, 13.263, 4.132], [14.027, 9.33, 5.572], [11.953, 6.999, 2.943], [0.9, 14.812, 8.302], [12.537, 4.361, 2.015], [15.029, 4.735, 4.715], [4.128, 10.9, 2.448], [6.472, 0.955, 5.151], [10.989, 9.994, 3.635], [5.765, 10.907, 13.379], [2.087, 8.592, 12.35], [4.186, 4.804, 5.393], [9.289, 9.094, 12.929], [9.497, 12.868, 5.408], [13.933, 5.215, 10.404]]}}, "run_times": ["melt and quench on a learned NEP in LAMMPS, and an anneal on PET-MAD-S 1.6, 6 runs (97 to 103 atoms): 1,127 to 1,364 s each on 4 vCPUs (AMD EPYC).", "r²SCAN+rVV10 relaxation in VASP, 6 runs (97 to 103 atoms): 718 to 2,279 s each on 16 vCPUs (AMD EPYC, Intel Xeon).", "r²SCAN response to a field in VASP (97 atoms): 11,735 s on 16 vCPUs (AMD EPYC).", "r²SCAN+rVV10 force constants in VASP (97 atoms): 595 s on 16 vCPUs (Intel Xeon).", "r²SCAN+rVV10 elastic constants in VASP, 6 runs (97 to 103 atoms): 1,002 to 1,701 s each on 16 vCPUs (AMD EPYC, Intel Xeon).", "HSE06 levels in VASP, 4 runs (97 to 103 atoms): 258 to 451 s each on 16 vCPUs (AMD EPYC, Intel Xeon).", "r²SCAN optical spectrum in VASP, 4 runs (97 to 103 atoms): 439 to 1,146 s each on 16 vCPUs (Intel Xeon).", "r²SCAN response to a field in VASP, with no result, 3 runs: 107 to 10,652 s each on 16 vCPUs (AMD EPYC)."]}